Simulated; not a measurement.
{"formula": "Sr2YSbO6", "space_group": "P2_1/c", "property": "point defect", "of": {"defect": "Sb vacancy"}, "method": {"name": "HSE06 supercell at one k-point, with the atoms held where r²SCAN left them after a search in PBEsol, and corrected for its size", "program": "VASP 6.6.1, with our DFT code for the band gap and the permittivities, and pydefect 0.10.1 for the correction", "known_error": "This sort of defect wasn't checked systematically, but donors' levels deeper than 0.1 eV were 0.3 eV from measured ones on average, and anion vacancies' 0.5 eV; it binds localised holes less deeply than our study in r²SCAN, by up to 2 eV in the widest gaps."}, "notes": ["Charges from +3 to −5 were calculated, in a supercell of 80 atoms whose images lie 11.6 Å apart. There, at one mean-value k-point, away from Γ, VASP relaxed 83 defect structures with PBEsol, and then, with r²SCAN, the best at each charge that the defect held. A relaxation stops, often at its first step in the second functional, once it is predicted to gain under 4 meV more in the first or 8 meV in the second, and that gain is counted. One that runs out of steps may have up to 50 meV left. The size correction (after Kumagai and Oba) uses a static permittivity of 15.4 to 17.5 by axis.", "Only the nearest neighbours are listed, so longer bonds may be left out.", "The remaining notes are on the crystal's structure and ground state.", "The gap in r²SCAN is typically 20 to 30% too narrow, by our tests."], "caution": "Some of these results are doubtful; see the notes after them.", "structure": {"cell": {"a": 5.814, "b": 5.865, "c": 10.07, "beta": 125.03}, "sites": [["Sr", "4e", 0.2583, 0.0328, 0.7505], ["Y", "2a", 0, 0, 0], ["Sb", "2d", 0.5, 0, 0.5], ["O", "4e", 0.1893, 0.0201, 0.2651], ["O", "4e", 0.2683, 0.7008, 0.039], ["O", "4e", 0.3438, 0.228, 0.0414]], "relaxed_in": "r²SCAN", "starting_structure": "a calculated one from the Materials Project"}, "values": {"host_band_gap_eV": 5.77, "stable_charges": [3, 2, 1, -1, -3, -5], "transition_levels": [{"charges": "+3/+2", "above_valence_band_eV": 1.04, "below_conduction_band_eV": 4.73}, {"charges": "+2/+1", "above_valence_band_eV": 1.69, "below_conduction_band_eV": 4.08}, {"charges": "+1/-1", "above_valence_band_eV": 1.94, "below_conduction_band_eV": 3.84}, {"charges": "-1/-3", "above_valence_band_eV": 2.6, "below_conduction_band_eV": 3.17}, {"charges": "-3/-5", "above_valence_band_eV": 2.6, "below_conduction_band_eV": 3.17}]}, "ground_state": {"method": "r²SCAN", "program": "our DFT code", "energy_above_hull_meV_per_atom": 0, "magnetic_order": "none"}, "notes_on_the_results": {"notes": ["VASP then ran HSE06 on ten of the defect's structures and on the perfect cell, with the atoms held. Those are the states that were stable in r²SCAN or might become so, and the hybrid hasn't tested any other charge. The valence-band top is the perfect cell's highest level, moved by r²SCAN's step from its k-point to the true top, and the gap of 5.8 eV is HSE06's by our DFT code. These values leave out spin–orbit coupling, which hardly changes the ground state's gap.", "As the Fermi level rises through the gap, the defect's charge goes from +3 to +2, then +1, then −1, then −3, then −5. (+3/+2) lies 1.04 eV above the valence-band top and 4.73 eV below the conduction-band bottom. (+2/+1) lies 1.69 eV above the valence-band top and 4.08 eV below the conduction-band bottom. (+1/−1) lies 1.94 eV above the valence-band top and 3.84 eV below the conduction-band bottom. It takes more than one electron at once (negative U), and there the charge 0 lies 0.11 eV higher. (−1/−3) lies 2.60 eV above the valence-band top and 3.17 eV below the conduction-band bottom. It takes more than one electron at once (negative U), and there the charge −2 lies 0.72 eV higher. (−3/−5) lies 2.60 eV above the valence-band top and 3.17 eV below the conduction-band bottom. It takes more than one electron at once (negative U), and there the charge −4 lies 0.23 eV higher.", "Counting from the valence-band top, the study from r²SCAN's energies, in the same gap, has (+3/+2) at 0.95 eV; (+2/+1) at 1.74 eV; (+1/−1) at 1.92 eV; (−1/−4) at 2.49 eV; (−4/−5) at 2.76 eV. That study's energy at a charge of −4 isn't plain r²SCAN's, whose self-interaction tends to spread a carrier. The trapped hole's energy is taken from its orbital, as calculated in the same structure without that carrier.", "At a charge of −5, its 6 nearest O (at first 1.99 Å away) move about 0.25 Å outwards. At a charge of −3, one Sr atom nearby moves 1.0 Å towards the site, and then has 4 O at 2.37 to 2.64 Å, while 2 other Sr atoms move 0.5 to 0.7 Å towards the site, and two O have formed a bond of 1.49 Å. At a charge of −1, one O atom nearby moves 1.7 Å, and then has 2 O at 1.46 Å. At a charge of +1, one O atom nearby moves 1.7 Å, and then has 2 O at 1.47 Å, while one other O atom moves 0.9 Å, and 5 atoms have between them formed 3 O–O bonds of 1.46 to 1.49 Å. At a charge of +2, with one unpaired electron and 89% of the atoms' spin on two O, one O atom nearby moves 1.7 Å, and then has 2 O at 1.46 Å, while one other O atom moves 1.0 Å, and 5 atoms have between them formed 3 O–O bonds of 1.38 to 1.46 Å.", "At a charge of +2, HSE06 leaves a force of 2.2 eV/Å, net of any in the perfect cell, on an atom, so that state might gain up to some tenths of an eV by relaxing. With self-interaction taken out, the study in r²SCAN traps a hole 2.76 eV from the valence-band top, at a charge of −4. Methods can differ by half an eV or more on such a carrier, even on one structure.", "At a charge of −3 or above, the vacancy's holes can bond the anions around it in many ways. So further starting structures brought those anions together, or moved one towards the empty site. The most promising new structures, if any, were also relaxed in r²SCAN, and count where it finds them clearly lower. A still lower one isn't ruled out. At a charge of −5 the correction for the cell's size is 4.3 eV. It takes the charge as a point, and hasn't been tested here at so high a charge, so what rests on that state is less sure than usual.", "HSE06 often makes so wide a gap too narrow, by a few tenths of an eV or, in the widest, by over 2 eV, so levels may lie further from one edge or both than is given, and one just inside the true gap may be missed.", "The remaining notes are on the crystal's structure and ground state.", "Learned potentials relaxed some other structures of this formula and put them higher, and DFT didn't calculate them, so one may still be lower."]}, "run_times": {"this_property": ["Our DFT code, r²SCAN single point (20 atoms, 36 k-points): 12 s on 4 vCPUs (AMD EPYC).", "Our DFT code, HSE06 single point with band energies (20 atoms, 24 k-points, bands at 4 k-points): 97 s on 16 vCPUs (AMD EPYC).", "Our DFT code, r²SCAN single point with band energies (20 atoms, 64 k-points, bands at 4 k-points): 16 s on 4 vCPUs (AMD EPYC).", "Our DFT code, r²SCAN DFPT Γ-point phonons, permittivity and Born charges with their ground state (20 atoms, 36 k-points, further k-points of its own for the field's response): 40 s on 16 vCPUs (AMD EPYC).", "pydefect, finite-size charge corrections, 111 runs: 1 to 6 s each on 4 vCPUs, summing to 4.4 min.", "Its runs, timed or not, include those on the perfect crystal, and the semilocal search for the defect's structures."]}}